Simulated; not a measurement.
{"formula": "Mg2GeO4", "space_group": "Fd-3m", "property": "effective masses", "method": {"name": "r²SCAN without spin–orbit coupling or phonons, as the bare bands' conductivity masses, averaged over each edge's carriers at 300 K", "program": "The DFT code and BoltzTraP2 26.3.1", "known_error": "In our tests against HSE06 with spin–orbit coupling, r²SCAN's mean masses were 8% off for the electrons of 12 semiconductors and 13% off for the holes of nine, which were mostly too light."}, "notes": ["The distance to the next band is the least at one k-point, among the states within 0.1 eV of the edge.", "The remaining notes are on the crystal's structure and ground state.", "The measured crystal that matches it was made under high pressure, and may be only metastable at normal pressure.", "The gap in r²SCAN is typically 20 to 30% too narrow, by our tests."], "caution": "The crystal's structure or ground state is in some doubt; see the notes after the results.", "values": {"electron_mass_mₑ": 0.36, "electron_density_of_states_mass_mₑ": 0.35, "effective_density_of_conduction_states_at_300_K_per_cm3": 5.3e+18, "conduction_bottom_at": "Γ", "distance_to_the_next_conduction_band_eV": 1.45, "hole_mass_mₑ": 2.5, "hole_density_of_states_mass_mₑ": 8.1, "effective_density_of_valence_states_at_300_K_per_cm3": 5.8e+20, "valence_top_at": "Γ", "distance_to_the_next_valence_band_eV": 0.0}, "structure": {"origin_choice": 2, "cell": {"a": 8.248}, "sites": [["Mg", "16c", 0, 0, 0], ["Ge", "8b", 0.375, 0.375, 0.375], ["O", "32e", 0.2502, 0.2502, 0.2502]], "relaxed_in": "r²SCAN", "starting_structure": "a measured one from the Crystallography Open Database"}, "ground_state": {"method": "r²SCAN", "program": "dft", "energy_above_hull_meV_per_atom": 0, "magnetic_order": "none"}, "notes_on_the_results": {"notes": ["Three bands meet at the valence top.", "The remaining notes are on the crystal's structure and ground state.", "Learned potentials relaxed some other structures of this formula and put them higher, and DFT didn't calculate them, so one may still be lower."]}, "run_times": {"this_property": ["r²SCAN single point with band energies, 3 runs (14 atoms, 4×4×4 k-mesh): from 7 s (bands at 20 k-points) to 11 s (bands at 107 k-points) on 4 vCPUs (AMD EPYC), summing to 26 s.", "r²SCAN single point with band energies, 3 runs (14 atoms, 4×4×4 k-mesh): from 9 s (bands at 218 k-points) to 15 s (bands at 320 k-points) on 16 vCPUs (AMD EPYC), summing to 38 s.", "BoltzTraP2, band interpolation and Boltzmann transport (14 atoms, 9 bands, 349 irreducible k-points): 14 s on 4 vCPUs (Intel Xeon).", "Together these used 13 vCPU-minutes."]}}